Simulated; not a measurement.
{"formula": "K3Sc3US8", "space_group": "R-3m", "property": "band gap", "method": {"name": "HSE06, without phonons or spin–orbit coupling", "program": "dft", "known_error": "We have no test on such magnets, and in our tests on four magnetic dioxides of actinides HSE06 missed the measured gap by 0.3 eV on average."}, "notes": ["Whether the gap is direct is judged in the zone of the magnetic cell, which is twice as large as the crystal's primitive cell and folds its bands.", "Spin–orbit coupling, which is left out, splits a partly filled f shell, and may change this gap markedly.", "The remaining notes are on the crystal's structure and ground state.", "A partly filled 5f shell has several states in r²SCAN, and a calculation can end in one that is up to 0.1 eV per atom above the lowest, with another gap and another ranking of the magnetic orders.", "The ground state's moments on uranium are the spins alone, without the orbital moments that spin–orbit coupling brings. The real moments on uranium, and their order, may be quite different, or they may vanish.", "r²SCAN puts the filled 5f levels of uranium too high and the empty ones too low, so the real gap may be much wider than r²SCAN's.", "r²SCAN+rVV10 can choose the wrong magnetic order, or give one to a crystal that really has none."], "caution": "The crystal's structure or ground state is in some doubt; see the notes after the results.", "values": {"band_gap_eV": 2.39, "gap_type": "direct", "least_direct_gap_eV": 2.39, "band_gap_with_spin_orbit_eV": null}, "structure": {"cell": {"a": 7.664, "c": 21.927}, "sites": [["K", "9d", 0.5, 0, 0.5], ["Sc", "9e", 0.5, 0, 0], ["U", "3a", 0, 0, 0], ["S", "6c", 0, 0, 0.2693], ["S", "18h", 0.161, 0.839, 0.6014]], "relaxed_in": "r²SCAN+rVV10", "starting_structure": "a calculated one from the Alexandria database"}, "ground_state": {"method": "r²SCAN+rVV10", "program": "dft", "energy_above_hull_meV_per_atom": 13, "band_gap_eV": 0.82, "band_gap_with_spin_orbit_eV": 0.72, "magnetic_order": "antiferromagnetic"}, "notes_on_the_results": {"notes": ["HSE06 with spin–orbit coupling isn't set up here for magnets. The change that the coupling makes in r²SCAN+rVV10 would leave a gap of 2.29 eV, but what it does to this partly filled shell there needn't hold in HSE06.", "The remaining notes are on the crystal's structure and ground state.", "A distortion to a lower symmetry strains the crystal by up to 0.3%, which is averaged out in the structure that is given."]}, "run_times": {"this_property": ["HSE06 single point with band energies, 2 runs (30 atoms, 12 k-points, bands at 7 k-points, spin-polarised): 36 to 56 min each on 32 vCPUs (Intel Xeon).", "PBEsol+U single point, 2 runs (30 atoms, 4 k-points, spin-polarised): 31 s to 14 min each on 4 vCPUs (Intel Xeon).", "PBEsol+U search for the lowest filling of the orbitals (30 atoms, 4 k-points, spin-polarised, light settings): 13 min on 4 vCPUs (Intel Xeon).", "Together these used 51 vCPU-hours."]}}